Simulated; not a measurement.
{"formula": "CsRbZrF6", "space_group": "P-31c", "property": "orbital make-up of the electronic states", "method": {"name": "r²SCAN, with Löwdin's projections of the states", "program": "our DFT code", "known_error": "In our tests on 61 crystals, our DFT code and VASP agreed within 0.05 eV on a centre and 1 point on a share nine times in ten, but another choice of orbitals often changes a share by 10 to 60% of itself, and typically moves a centre by 0.1 eV, or by 0.3 for an early metal's d and 0.7 for a metal's p."}, "notes": ["Our DFT code projects the states on free atoms' orbitals, made orthogonal by Löwdin's method, and our own script averages over energy, so counts and shares are approximate.", "A shell's centre is the mean energy of the middle 80% of its filled states, over all its element's atoms, and its marks are the means around their 10% and 90% points. Its count includes its share of the bonds, so a formally empty shell has one too.", "What a shell has below the lowest energy that is counted, as in the 2s bands of N, O and F, is left out, so its count can be short.", "Energies are from the valence-band top, and states are counted down to −12 eV, or −17 for Cs 5p and Rb 4p. A shell may have gaps between its marks, so its centre is a mean and needn't be a level. Weight in a distant band can pull a mark far out, and the centre too.", "The shares of the highest filled and the lowest empty state are means over any states that are degenerate with them. Those within 0.3 eV can differ, since a flatter band nearby can outweigh that state.", "The empty d shell of Cs isn't projected on, so the other atoms' shares take in part of that weight.", "These states are calculated without spin–orbit coupling, which would split Cs 5p and Rb 4p.", "The remaining notes are on the crystal's structure and ground state.", "The gap of a halide in r²SCAN is typically 25 to 35% too narrow, by our tests."], "caution": "Some of these results are doubtful; see the notes after them.", "structure": {"cell": {"a": 6.77, "c": 10.513}, "sites": [["Cs", "2b", 0, 0, 0], ["Rb", "2c", "1/3", "2/3", 0.25], ["Zr", "2d", "2/3", "1/3", 0.25], ["F", "12i", 0.0837, 0.4211, 0.6431]], "relaxed_in": "r²SCAN", "starting_structure": "a calculated one from the Alexandria database"}, "values": {"filled_shells": {"Cs 5p": {"electrons_per_atom": 6.0, "centre_eV": -3.92, "lower_mark_eV": -4.0, "upper_mark_eV": -2.8}, "Rb 4p": {"electrons_per_atom": 6.0, "centre_eV": -6.44, "lower_mark_eV": -6.5, "upper_mark_eV": -6.3}, "Zr 4d": {"electrons_per_atom": 1.5, "centre_eV": -1.78, "lower_mark_eV": -2.3, "upper_mark_eV": -1.5}, "F 2p": {"electrons_per_atom": 5.6, "centre_eV": -0.8, "lower_mark_eV": -1.9, "upper_mark_eV": -0.1}}, "shares_within_0.3_eV_of_the_valence_band_top_percent": {"F 2p": 98, "the rest": 2}, "shares_within_0.3_eV_of_the_conduction_band_bottom_percent": {"Zr 4d": 47, "F 2p": 9, "the rest": 44}, "shares_of_the_highest_filled_state_percent": {"F 2p": 97, "the rest": 3}, "shares_of_the_lowest_empty_state_percent": {"Zr 4d": 9, "F 2p": 2, "the rest": 90}}, "ground_state": {"method": "r²SCAN", "program": "our DFT code", "energy_above_hull_meV_per_atom": 43, "magnetic_order": "none"}, "notes_on_the_results": {"notes": ["The highest energy at which Cs 5p holds most of the states is −3.86 eV, and the next band begins 1.60 eV above that. The highest energy at which Rb 4p holds most of the states is −6.41 eV, and the next band begins 2.35 eV above that.", "The rest of the states lies in shells that aren't named, such as most elements' outer s, or in no orbital, as between the atoms. At the conduction-band bottom it is so large that the named shells are a poor description. Most metals' empty p shells aren't projected on, so their neighbours' counts and shares take in part of that weight."]}, "run_times": {"this_property": ["Our DFT code, r²SCAN single point with density of states (18 atoms, 75 k-points, 600-point k-mesh for the density of states): 32 s on 16 vCPUs (Intel Xeon)."]}}